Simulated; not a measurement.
{"formula": "Pu2Ti2O7", "space_group": "C2/m", "property": "relaxed structure and formation energy", "method": {"name": "r²SCAN+U (U = 1 eV on Pu and 1.4 eV on Ti)", "program": "dft", "known_error": "On 18 oxides and halides of Np and Pu in our tests, each left out of the fit of its elements' energies, it missed measured formation enthalpies by 0.04 eV per atom on average, but, partly against estimated enthalpies, it put some halides 0.05 to 0.27 too low."}, "notes": ["A learned potential took the relaxation's first steps, and DFT finished it. No distortion of lower symmetry was looked for, except any that an order of spins or orbitals brings, so the crystal may be unstable against one.", "The values with spin–orbit coupling rest on a further run, with no atom moved and the spins started along c. All the others leave it out.", "The hull is built from a list of measured and predicted phases of these elements, in the same method. Most of those were relaxed by a learned potential and then loosely by DFT, which in a few left the potential's cell as it was.", "The energies of the metals with a U, and of O₂, F₂ and Cl₂, each have a shift that is fitted to measured formation enthalpies.", "The density takes Pu's mass number as 244.", "A label such as O1 counts that element's sites, in the structure's order.", "The formation energy is relative to Pu's fitted energy, Ti's fitted energy and O₂'s fitted energy.", "The moments on plutonium are the spins alone, without the orbital moment, which opposes the spin and is usually as large or larger. The real moments on plutonium, and their order, may be quite different, or they may vanish. With five 5f electrons plutonium's real moment is about 1 μB at most, and with six it is zero, so a larger spin here doesn't mean a larger real moment.", "Plutonium has no stable isotope, so this crystal is radioactive.", "The formation energy isn't corrected for spin–orbit coupling.", "In our tests on NpO₂ and PuO₂, the gap in r²SCAN+U was 0.9 to 1.4 eV too narrow (against the measured gaps in McCleskey et al., J. Appl. Phys. 113, 013515, 2013).", "With spin–orbit coupling a gap in r²SCAN+U is usually too narrow, so it needn't be nearer the real one than the gap without.", "r²SCAN+U can choose the wrong magnetic order, or give one to a crystal that really has none."], "caution": "Some of these results are doubtful; see the notes after them.", "values": {"formation_energy_eV_per_atom": -3.409, "energy_above_hull_meV_per_atom": 99, "band_gap_eV": 1.81, "gap_is_direct": true, "least_direct_gap_eV": 1.81, "density_g_per_cm3": 6.58, "volume_Å3_per_atom": 15.96, "magnetic_order": "antiferromagnetic", "kind_of_order_is_decided_in_this_method": true, "net_moment_μB_per_formula_unit": 0.0, "band_gap_with_spin_orbit_eV": 1.51, "dimensions_of_bonding": 3, "is_polar": false, "nearest_neighbours_Å": {"Ti–O": 1.83, "Pu–O": 2.34}, "neighbours": {"Pu": "6 O (2 at 2.34, 2 at 2.37 and 2 at 2.38 Å)", "Ti": "4 O (3 at 1.83 and 1 at 1.84 Å) [TiO₄ tetrahedron, angles 104 to 114°]", "O1": "2 Ti at 1.83 Å (180° apart)", "O2": "1 Ti at 1.84 Å and 2 Pu at 2.37 Å", "O3": "1 Ti at 1.83 Å and 2 Pu at 2.34 and 2.38 Å"}, "shortest_distances_of_other_pairs_Å": {"Pu–Ti": 3.62, "Ti–Ti": 3.67, "Pu–Pu": 3.72}, "lowest_mixture_of_other_formulas": [{"formula": "Pu2TiO5", "space_group": "Pnma", "share_of_atoms": 0.727, "formation_energy_eV_per_atom": -3.533, "structure_is_by_analogy": true}, {"formula": "TiO2", "space_group": "I4_1/amd", "share_of_atoms": 0.273, "formation_energy_eV_per_atom": -3.301, "structure_is_from": "the Materials Project"}], "energy_above_that_mixture_meV_per_atom": 61}, "structure": {"cell": {"a": 7.089, "b": 9.72, "c": 5.211, "beta": 102.03}, "sites": [["Pu", "4g", 0, 0.3088, 0], ["Ti", "4i", 0.2354, 0, 0.4058], ["O", "2c", 0, 0, 0.5], ["O", "4i", 0.4116, 0, 0.7201], ["O", "8j", 0.2381, 0.1567, 0.2129]], "relaxed_in": "r²SCAN+U (U = 1 eV on Pu and 1.4 eV on Ti)", "before_relaxation": {"source": "a calculated one from the Open Quantum Materials Database", "space_group": "C2/m", "cell": {"a": 7.01, "b": 9.707, "c": 5.271, "beta": 101.63}, "sites": [["Pu", "4g", 0, 0.3079, 0], ["Ti", "4i", 0.2406, 0, 0.4071], ["O", "2c", 0, 0, 0.5], ["O", "4i", 0.4175, 0, 0.7216], ["O", "8j", 0.2373, 0.1595, 0.2166]]}}, "notes_on_the_results": {"notes": ["Through its 6 O, Pu shares edges with 3 Pu, and corners with 6 Ti. Through its 4 O, Ti shares corners with 6 Pu and 1 Ti (Ti–O–Ti 180°).", "The crystal lies 99 meV per atom above another structure of this formula, one built by analogy in space group Fd-3m. That structure has a formation energy of −3.508 eV per atom and 12.4 Å³ per atom, and is listed with 22 atoms in its primitive cell. On its own mesh of k-points, that structure's gap is 1.1 eV in r²SCAN+U (a full calculation may find another magnetic order, and a gap that differs by about 1 eV).", "The TiO₂ in the mixture lies 8 meV per atom below its usual form, which is in space group P4_2/mnm (COD 9001681).", "Occupations of the f and d shells' natural orbitals, out of 1 for each spin, with U = 1 eV on Pu and 1.4 eV on Ti: Pu, majority 0.99 × 3, 0.98 × 2, 0.07, 0.05 and minority 0.05, 0.04 × 2, 0.02 × 3, 0.01; Ti, 0.26, 0.25 × 2, 0.19, 0.18 in both spins. These 5f orbitals are found without spin–orbit coupling, which would mix them, so the real states are combinations of them.", "The electrons with a U may settle in several states, and this is the lowest that a search found in this cell.", "The band gap is direct, at the zone-boundary point k = (0, 0, 0.5). Here k is in the reciprocal axes of the conventional cell."]}, "run_times": {"relaxation_and_ground_state": ["The learned potential PET-OMat, first guess at the structure, which DFT may not use (11 atoms): 13 s on 4 vCPUs (Intel Xeon).", "r²SCAN+U single point, 13 runs (spin-polarised): from 28 s (11 atoms, 60 k-points, light settings) to 2.6 min (22 atoms, 32 k-points, light settings) on 4 vCPUs (Intel Xeon), summing to 16 min.", "r²SCAN+U single point, 6 runs (spin-polarised): from 26 s (22 atoms, 32 k-points, light settings) to 75 s (11 atoms, 252 k-points) on 16 vCPUs (Intel Xeon), summing to 4.0 min.", "r²SCAN+U search for the lowest filling of the orbitals, 2 runs (11 atoms, spin-polarised, light settings): 23 s (16 k-points) and 35 s (3×3×3 k-mesh) on 4 vCPUs (Intel Xeon).", "r²SCAN+U relaxation (11 atoms, 60 k-points, spin-polarised, 9 steps): 81 s on 16 vCPUs (Intel Xeon).", "r²SCAN+U single point with band energies, 2 runs (11 atoms, 252 k-points, spin-polarised): 71 s (bands at 21 k-points) and 98 s (bands at 105 k-points) on 16 vCPUs (Intel Xeon).", "r²SCAN+U single point with band energies (11 atoms, 36 k-points, bands at 11 k-points, spin-polarised): 74 s on 4 vCPUs (Intel Xeon).", "r²SCAN+U+SOC single point with band energies, 2 runs (11 atoms, 36 k-points): 1.8 min (bands at 11 k-points) and 8.8 min (with a search for the band edges over many further k-points) on 16 vCPUs (Intel Xeon).", "Together these used 6.2 vCPU-hours."]}}